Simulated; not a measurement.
{"series": "Crystals of M(C7H13N2)(Me)2 (C7H13N2 is CN=C(C)C=C(C)[N-]C; Me is [CH3-])", "what_changes": "the metal M, or the crystal's form", "about": "These values are gathered from the members' own records, and the series may have further members that aren't given here. A pair of members is compared in the methods that have both. The methods disagree on it if two put it in opposite orders, each by more than any stated margin, and it's otherwise too close to tell if one is within that margin. Signs are counted likewise. A percentage is null where the mean size is within the margin. Agreement between methods doesn't show that they're right.", "quantities": [{"quantity": "the static energy of sublimation, in kJ/mol", "methods_and_checks": ["Plane-wave PAW DFT in VASP 6.6.1, at 520 eV, without spin–orbit coupling. rev-vdW-DF2 relaxed the crystal, with its cell and in its starting symmetry unless a mode at Γ proved clearly unstable, and the free molecule. r²SCAN-D4, r²SCAN+rVV10 and, in all but the dearest crystals, PBE0-D4 are single points on those structures. The compound is taken to stay this crystal and to evaporate whole: melting, other crystal forms, the loss of a ligand and decomposition weren't calculated, so a value doesn't show that it can be sublimed. In a check against measurements, rev-vdW-DF2 met our marks for enthalpies and temperatures, but missed our mark for changes between like compounds. They're mostly halides, carbonyls, cyclopentadienyls and β-diketonates, with no amide or alkoxide. Some vibrations, single points and gases' shapes were redone after its first scores. On 69 measured crystals the enthalpy's mean error was 13% in rev-vdW-DF2, 13% in r²SCAN-D4, 19% in r²SCAN+rVV10 and 11% in PBE0-D4, with biases of +8%, +3%, +17% and +3%. Part of that is the measurements', as two of one compound differ by 13% on average, in the 39 that have several. In rev-vdW-DF2 the change between 92 like pairs was off by 14 kJ/mol (81% of its mean size), with the right sign in 40 of the 53 changes of 10 kJ/mol or more. On 29, the kelvins at which a measured pressure is reached were off by 8%, 12%, 8% and 12%, in that order of methods, and the pressures by a mean 1.0, 1.6, 1.0 and 1.7 powers of ten. For the 16 metal-organics, hypothetical packings included, log10 of the calculated pressure over the measured one averaged +1.2, +1.9, +0.1 and +2.4, and 9 M(acac)3's entropies of sublimation were 12 to 20% too high, which r²SCAN+rVV10's high enthalpies offset. Hypothetical packings were off by 24% in 25 enthalpies and 15% in 6 temperatures, in rev-vdW-DF2. The worst temperature, ZrBr4's, was off by -44%."], "members": [{"member": "Al(C7H13N2)(Me)2 in Pmmn, COD 7022947", "rev-vdW-DF2": 105.6, "r²SCAN-D4": 98.1, "r²SCAN+rVV10": 108.1, "PBE0-D4": 92.6}, {"member": "Ga(C7H13N2)(Me)2 in Pmmn, hypothetical, packed as its analogue in COD 7022947", "rev-vdW-DF2": 102.0, "r²SCAN-D4": 98.0, "r²SCAN+rVV10": 106.0, "PBE0-D4": 95.4}, {"member": "In(C7H13N2)(Me)2 in Pmmn, hypothetical, packed as its analogue in COD 7022947", "note": "In is larger than Al, and has few and small ligands here, so the real compound may well form bridges, and be far less volatile. Free In(C7H13N2)(Me)2 has 1 mode under 15 cm⁻¹ in size. Unless it's only a group's turning, such a mode swings too far in the harmonic model, and each may overstate the pressure two to four times.", "rev-vdW-DF2": 100.5, "r²SCAN-D4": 94.8, "r²SCAN+rVV10": 104.6, "PBE0-D4": 92.2}], "agreement": {"margin": 2.0, "all methods": {"on_each_member's_sign": {"agree": 3, "disagree": 0}, "on_each_pair's_order": {"agree": 0, "disagree": 1, "too_close_to_tell": 2}}, "r²SCAN-D4 against rev-vdW-DF2": {"on_each_member's_sign": {"agree": 3, "disagree": 0}, "on_each_pair's_order": {"agree": 1, "disagree": 0, "too_close_to_tell": 2}, "mean_difference": -5.73, "mean_absolute_difference_as_percent_of_the_mean_size": 5.6, "mean_absolute_difference_in_changes_between_members_as_percent_of_their_mean_size": 68.6}, "r²SCAN+rVV10 against rev-vdW-DF2": {"on_each_member's_sign": {"agree": 3, "disagree": 0}, "on_each_pair's_order": {"agree": 2, "disagree": 0, "too_close_to_tell": 1}, "mean_difference": 3.53, "mean_absolute_difference_as_percent_of_the_mean_size": 3.4, "mean_absolute_difference_in_changes_between_members_as_percent_of_their_mean_size": 31.4}, "PBE0-D4 against rev-vdW-DF2": {"on_each_member's_sign": {"agree": 3, "disagree": 0}, "on_each_pair's_order": {"agree": 0, "disagree": 1, "too_close_to_tell": 2}, "mean_difference": -9.3, "mean_absolute_difference_as_percent_of_the_mean_size": 9.1, "mean_absolute_difference_in_changes_between_members_as_percent_of_their_mean_size": 125.5}}}, {"quantity": "the temperature at which the crystal's vapour pressure is 133 Pa, in K", "methods_and_checks": ["Plane-wave PAW DFT in VASP 6.6.1, at 520 eV, without spin–orbit coupling. rev-vdW-DF2 relaxed the crystal, with its cell and in its starting symmetry unless a mode at Γ proved clearly unstable, and the free molecule. r²SCAN-D4, r²SCAN+rVV10 and, in all but the dearest crystals, PBE0-D4 are single points on those structures. The compound is taken to stay this crystal and to evaporate whole: melting, other crystal forms, the loss of a ligand and decomposition weren't calculated, so a value doesn't show that it can be sublimed. Every method shares rev-vdW-DF2's harmonic vibrations. The crystal has no thermal expansion or disorder, which overstates the entropy of sublimation and the pressure. The gas is ideal, with one conformer and any mirror image. Above its melting point the real pressure is the liquid's, which is lower. In a check against measurements, rev-vdW-DF2 met our marks for enthalpies and temperatures, but missed our mark for changes between like compounds. They're mostly halides, carbonyls, cyclopentadienyls and β-diketonates, with no amide or alkoxide. Some vibrations, single points and gases' shapes were redone after its first scores. On 69 measured crystals the enthalpy's mean error was 13% in rev-vdW-DF2, 13% in r²SCAN-D4, 19% in r²SCAN+rVV10 and 11% in PBE0-D4, with biases of +8%, +3%, +17% and +3%. Part of that is the measurements', as two of one compound differ by 13% on average, in the 39 that have several. In rev-vdW-DF2 the change between 92 like pairs was off by 14 kJ/mol (81% of its mean size), with the right sign in 40 of the 53 changes of 10 kJ/mol or more. On 29, the kelvins at which a measured pressure is reached were off by 8%, 12%, 8% and 12%, in that order of methods, and the pressures by a mean 1.0, 1.6, 1.0 and 1.7 powers of ten. For the 16 metal-organics, hypothetical packings included, log10 of the calculated pressure over the measured one averaged +1.2, +1.9, +0.1 and +2.4, and 9 M(acac)3's entropies of sublimation were 12 to 20% too high, which r²SCAN+rVV10's high enthalpies offset. Hypothetical packings were off by 24% in 25 enthalpies and 15% in 6 temperatures, in rev-vdW-DF2. The worst temperature, ZrBr4's, was off by -44%."], "members": [{"member": "Al(C7H13N2)(Me)2 in Pmmn, COD 7022947", "rev-vdW-DF2": 376.0, "r²SCAN-D4": 348.0, "r²SCAN+rVV10": 386.0, "PBE0-D4": 327.0}, {"member": "Ga(C7H13N2)(Me)2 in Pmmn, hypothetical, packed as its analogue in COD 7022947", "rev-vdW-DF2": 360.0, "r²SCAN-D4": 345.0, "r²SCAN+rVV10": 375.0, "PBE0-D4": 335.0}, {"member": "In(C7H13N2)(Me)2 in Pmmn, hypothetical, packed as its analogue in COD 7022947", "note": "In is larger than Al, and has few and small ligands here, so the real compound may well form bridges, and be far less volatile. Free In(C7H13N2)(Me)2 has 1 mode under 15 cm⁻¹ in size. Unless it's only a group's turning, such a mode swings too far in the harmonic model, and each may overstate the pressure two to four times.", "rev-vdW-DF2": 345.0, "r²SCAN-D4": 324.0, "r²SCAN+rVV10": 360.0, "PBE0-D4": 314.0}], "agreement": {"margin": 5.0, "all methods": {"on_each_member's_sign": {"agree": 3, "disagree": 0}, "on_each_pair's_order": {"agree": 2, "disagree": 1}}, "r²SCAN-D4 against rev-vdW-DF2": {"on_each_member's_sign": {"agree": 3, "disagree": 0}, "on_each_pair's_order": {"agree": 2, "disagree": 0, "too_close_to_tell": 1}, "mean_difference": -21.3, "mean_absolute_difference_as_percent_of_the_mean_size": 5.9, "mean_absolute_difference_in_changes_between_members_as_percent_of_their_mean_size": 41.9}, "r²SCAN+rVV10 against rev-vdW-DF2": {"on_each_member's_sign": {"agree": 3, "disagree": 0}, "on_each_pair's_order": {"agree": 3, "disagree": 0}, "mean_difference": 13.3, "mean_absolute_difference_as_percent_of_the_mean_size": 3.7, "mean_absolute_difference_in_changes_between_members_as_percent_of_their_mean_size": 16.1}, "PBE0-D4 against rev-vdW-DF2": {"on_each_member's_sign": {"agree": 3, "disagree": 0}, "on_each_pair's_order": {"agree": 2, "disagree": 1}, "mean_difference": -35.0, "mean_absolute_difference_as_percent_of_the_mean_size": 9.7, "mean_absolute_difference_in_changes_between_members_as_percent_of_their_mean_size": 77.4}}}]}